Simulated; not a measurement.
{"formula": "NaAg(CN)2", "space_group": "C2/c", "property": "dielectric response", "method": {"name": "r²SCAN perturbation theory, at 0 K", "program": "dft", "known_error": "In our tests against measurements, in r²SCAN, electronic permittivities under 5, in transition metals' compounds, were typically 10% off (4 crystals), and static ones under 20 were 4% off (85, mostly measured at room temperature)."}, "notes": ["The indices and the reflectance, at normal incidence, hold well below the gap and above the vibrations, and the polarisability is by Clausius and Mossotti's relation. A single permittivity is a mean over directions, and the single index and the reflectance follow from the mean electronic permittivity. The principal indices are listed lowest first, and the birefringence is their spread.", "Tensors have x along a and y in the plane of a and b, and a Born tensor is that of the atom at its site's listed position, with a row for each direction of the field.", "The listed frequencies are harmonic, at Γ and transverse, with each degenerate set given once. Stability away from Γ wasn't calculated.", "The remaining notes are on the crystal's structure and ground state.", "The gap in r²SCAN is typically 20 to 30% too narrow, by our tests."], "caution": "Some of these results are doubtful; see the notes after them.", "values": {"static_permittivity": 4.74, "electronic_permittivity": 2.97, "ionic_permittivity": 1.77, "refractive_index": 1.72, "principal_refractive_indices": [1.691, 1.698, 1.782], "birefringence": 0.092, "reflectance_below_the_gap": 0.071, "electronic_polarisability_Å3_per_formula_unit": 9.74, "static_permittivity_tensor": [[4.78, 0, 0.08], [0, 4.81, 0], [0.08, 0, 4.63]], "electronic_permittivity_tensor": [[2.87, 0, -0.05], [0, 2.88, 0], [-0.05, 0, 3.17]], "born_charges_e": [{"site": "Na", "mean": 1.23, "tensor": [[1.04, 0, -0.01], [0, 1.04, 0], [0, 0, 1.6]]}, {"site": "Ag", "mean": 0.58, "tensor": [[0.83, -0.02, 0.13], [-0.01, 0.83, 0.19], [0.06, 0.08, 0.1]]}, {"site": "C", "mean": -0.12, "tensor": [[-0.44, 0.02, -0.11], [0.02, -0.43, -0.15], [-0.07, -0.11, 0.51]]}, {"site": "N", "mean": -0.79, "tensor": [[-0.5, -0.01, 0.06], [-0.01, -0.5, 0.05], [0.04, 0.07, -1.36]]}], "infrared_active_frequencies_cm-1": [29, 29, 54, 55, 90, 152, 156, 197, 198, 202, 323, 323, 325, 326, 413, 420, 2206, 2214], "permittivity_that_each_adds": [0.0, 0.01, 0.17, 0.17, 0.0, 0.0, 0.0, 0.45, 0.46, 0.42, 0.01, 0.01, 0.0, 0.0, 0.06, 0.0, 0.01, 0.0], "other_optical_frequencies_cm-1": [7, 18, 127, 130, 184, 185, 208, 268, 268, 271, 272, 391, 403, 2221, 2221], "highest_polar_longitudinal_frequency_cm-1": 2215}, "structure": {"cell": {"a": 6.307, "b": 3.614, "c": 18.073, "beta": 86.91}, "sites": [["Na", "4e", 0, 0.642, 0.25], ["Ag", "4c", 0.25, 0.25, 0], ["C", "8f", 0.2031, 0.1758, 0.1113], ["N", "8f", 0.1781, 0.1378, 0.175]], "relaxed_in": "r²SCAN", "starting_structure": "a measured one from the Crystallography Open Database"}, "ground_state": {"method": "r²SCAN", "program": "dft", "energy_above_hull_meV_per_atom": 230, "magnetic_order": "none"}, "notes_on_the_results": {"notes": ["Of the 1.77 that the ions add to the mean permittivity, 0.46 comes from the vibration at 198 cm⁻¹ (kinetic energy 57% Na, 31% N and 12% C), 0.45 from that at 197 cm⁻¹ (60% Na, 28% N and 10% C) and 0.42 from that at 202 cm⁻¹ (81% Na and 12% Ag). The lowest vibration that adds 0.1 or more is at 54 cm⁻¹ (41% Ag, 30% N and 27% Na), and adds 0.17. The polar vibrations' mean frequency, weighted by what each adds and taken over inverse squares, is 109 cm⁻¹.", "The lowest optical vibration's kinetic energy is 47% N, 36% Na and 18% C, and the highest one's 56% C and 44% N.", "The lowest frequency is too near zero to tell whether the crystal would distort, since for such a vibration a real one under 20 cm⁻¹ can't be told from an imaginary one.", "The structure's symmetry forbids piezoelectricity.", "The remaining notes are on the crystal's structure and ground state.", "The crystal's relaxation moved far from the starting structure."]}, "run_times": {"this_property": ["r²SCAN DFPT Γ-point phonons, permittivity and Born charges with their ground state (12 atoms, 80 k-points, further k-points of its own for the field's response): 54 s on 16 vCPUs (Intel Xeon)."]}}